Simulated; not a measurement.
{"formula": "Sr2PdPt4As3", "space_group": "P-4m2", "property": "plasma frequency and Fermi velocity", "method": {"name": "r²SCAN", "program": "The DFT code and BoltzTraP2 26.3.1", "known_error": "In our tests on 28 metals, its plasma frequencies missed the measured ones by 13% in the median and were mostly too high, most of all in the magnets Fe and FeSn, at 1.7 and 2.6 times the measured."}, "notes": ["BoltzTraP2 interpolated the bands from 270 irreducible k-points. The sums over the Fermi surface are at 300 K, without spin–orbit coupling. The plasma frequency is Drude's, unscreened. All electrons are taken to have one mean free path λ, which isn't calculated. Correlations that make electrons heavier are left out."], "values": {"plasma_frequency_eV": 3.93, "rms_fermi_velocity_1e5_m_per_s": 5.11, "resistivity_times_mean_free_path_1e-16_ohm_m2": 16.7, "lowest_plasma_frequency_eV": 2.89, "highest_plasma_frequency_eV": 4.36, "resistivity_times_mean_free_path_along_best_axis_1e-16_ohm_m2": 13.9, "resistivity_times_mean_free_path_along_worst_axis_1e-16_ohm_m2": 28.2}, "structure": {"cell": {"a": 4.45, "c": 10.038}, "sites": [["Sr", "2g", 0, 0.5, 0.2428], ["Pd", "1a", 0, 0, 0], ["Pt", "1c", 0.5, 0.5, 0.5], ["Pt", "1d", 0, 0, 0.5], ["Pt", "2g", 0, 0.5, 0.8651], ["As", "1b", 0.5, 0.5, 0], ["As", "2g", 0, 0.5, 0.6257]], "relaxed_in": "r²SCAN", "starting_structure": "a calculated one from the Alexandria database"}, "ground_state": {"method": "r²SCAN", "program": "dft", "energy_above_hull_meV_per_atom": 103, "magnetic_order": "none"}, "notes_on_the_results": {"notes": ["The plasma frequency is 4.36 eV in the ab plane and 2.89 along c, with a root mean square of 3.93. On their own k-mesh, these sums have 0.45 states per eV and atom at the Fermi level.", "The resistivity times λ is 13.9 × 10⁻¹⁶ Ω m² in the ab plane and 28.2 along c, with a harmonic mean of 16.7."]}, "run_times": {"this_property": ["r²SCAN single point with band energies (10 atoms, 256 k-points, bands at 50 k-points): 60 s on 4 vCPUs (Intel Xeon).", "r²SCAN single point with band energies, 4 runs (10 atoms, 256 k-points): from 30 s (bands at 115 k-points) to 53 s (bands at 320 k-points) on 16 vCPUs (Intel Xeon), summing to 2.8 min.", "BoltzTraP2, band interpolation and Boltzmann transport, 3 runs (10 atoms, 7 bands): from 5 s (50 irreducible k-points) to 6 s (270 irreducible k-points) on 4 vCPUs (AMD EPYC), summing to 16 s.", "Together these used 50 vCPU-minutes."]}}